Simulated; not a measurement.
{"material": "amorphous SiO₂/largely crystalline HfO₂ with an oxide layer of 50% Pa and 50% Ti, at 3.6×10¹⁴ cations/cm²", "family": "thinner and thicker dipole layers between amorphous silica and largely crystalline hafnia", "design": {"dopant": "Pa", "codopant": "Ti", "share": 50, "cations": 4}, "added_cations_1e14_per_cm2": {"Pa": 1.81, "Ti": 1.81}, "method": "Learned potentials made this structure. NEP89 quenched the two films, and PET-MAD relaxed them, and then, with every mass set to 25 u, melted the middle of the stack at 5000 K, held it at 3200 K for 4.5 ps, cooled it to 1400 K in 9 ps and then to 100 K, and relaxed it. r²SCAN at 500 eV (PAW, Γ point, dipole correction) then relaxed it for up to 12 steps, towards 0.12 eV/Å. Atoms tagged 0 stayed where the potentials put them, and those tagged 2 moved as one body. The undoped stacks' and crystalline oxides' values were calculated beforehand in the DFT code, with the same PAW files. A threshold shift is the vacuum step of a blank, which is the same stack with a layer of HfO₂, less this stack's. The blank's layer has as many cations as this one. What HSE06 adds to the blank is taken from a blank with eight. No cell was tested for whether bonds still join the silica to the hafnia.", "check_against_measurements": "At this dose the method failed its check. With La, Al and Y, mean shifts from the blank were 0.165 V off, where predicting no shift gives 0.166, though the three came out in the measured order. From the stack with no layer, which wasn't the check's zero, they were 0.05 V off. The measured values were interpolated or scaled from other doses, and the other elements and quantities are unchecked at this one. No measured shift was compared for Pa. Measured with Ti alone, in other stacks: about +0.25 V for 1 nm of its oxide (Maeng et al., Applied Physics Letters 96, 082905, 2010).", "limits": "There is no silicon channel, gate metal or fixed charge, and the layer was put at the interface by hand. The potentials have no explicit long-range electrostatics. PET-MAD's energies favour large dipoles more than r²SCAN's do, so it probably exaggerates differences between layers. The slab's free faces can set its gap. The melt's height is fixed by an assumed volume for each oxide, which the added thickness mostly repeats.", "note": "This is one small glass. Its step scatters from glass to glass by 0.6 to 1.2 V, depending on the layer, so only the mean of many is a prediction. A state's shares are as the DFT code divides it among the atoms, and another division would give other shares.", "zero_of_the_shifts": "The blank only adds HfO₂ to HfO₂, which should shift nothing, yet its vacuum step lies 0.21 ± 0.05 V from that of the stack with no layer, for an unknown cause. So the zero of these shifts is unsure by about that much, and those from the blank were mostly more negative than the measured ones. This layer's mean shift is negative from the blank and positive from the stack with no layer, so the calculation doesn't show which way it moves a threshold.", "threshold_shift_of_all_cells_V": {"mean": -0.113, "standard_error": 0.058, "cells": 128, "mean_from_the_stack_with_no_layer": 0.1}, "r2SCAN": {"vacuum_step_hafnia_less_silica_eV": -1.889, "slab_gap_eV": 2.741, "highest_filled_state_shares": {"Si": 0.02, "O": 0.96, "Hf": 0.01, "Ti": 0.0, "Pa": 0.01}, "lowest_empty_state_shares": {"Si": 0.0, "O": 0.09, "Hf": 0.01, "Ti": 0.0, "Pa": 0.9}, "threshold_shift_V": -0.275, "largest_force_left_eV_per_angstrom": 0.107, "dopants": {"Pa": {"effective_coordination_number": 4.96, "oxygen_bond_angstrom": 2.172, "share_of_its_oxygens_on_Si": 0.36, "share_of_its_oxygens_on_Hf": 0.73}, "Ti": {"effective_coordination_number": 3.88, "oxygen_bond_angstrom": 1.812, "share_of_its_oxygens_on_Si": 0.57, "share_of_its_oxygens_on_Hf": 0.29}}, "Si_O_Si_bridges": 41, "oxygens_on_one_Si": 14, "O_O_bonds": 0}, "structure_from_the_learned_potentials": {"cell_angstrom": [10.5, 10.5, 28.0], "elements": "Si Si O O Si O Si O O O O O Si O O O Si O O O O Si O O Si O O O O O Si O O O O O O Si O O Si O O O Si O O O O O O Si O Si O O O Si O Si Si O Si Si Si Si Si O Si O Si O O O O Hf O Hf O O Hf O O Hf Hf Hf O Hf Hf O Hf O O O O O O O O Hf Hf O O O Hf Hf O Hf O O O O O Hf O O Hf Hf O O O Hf O O O O O Hf O O O Hf Hf O O O O Hf Hf Hf O O O O Ti Pa O O O O Pa O Ti O O O O", "tags": "1110110010101001010011110011100110001110111001110010000001111010000001102221222211111211211112222121222122122211211222111121112111222122112121211111111111111", "positions_angstrom": [[8.676, 8.733, 11.077], [10.34, 2.75, 11.851], [9.254, 7.577, 10.111], [8.092, 8.083, 7.802], [0.107, 2.416, 9.022], [7.591, 8.234, 12.128], [3.524, 4.917, 7.827], [3.116, 3.634, 6.883], [2.085, 9.409, 10.684], [4.098, 6.416, 5.335], [4.198, 2.885, 11.858], [0.769, 2.7, 5.906], [1.069, 8.828, 11.815], [2.774, 8.664, 6.305], [2.64, 6.227, 7.468], [7.87, 1.887, 9.547], [5.498, 5.743, 5.967], [0.022, 3.348, 10.347], [1.29, 6.825, 5.379], [4.812, 10.078, 5.899], [3.667, 7.762, 9.548], [4.318, 6.384, 10.106], [9.748, 3.855, 12.877], [4.642, 9.813, 10.997], [6.309, 0.128, 6.093], [5.06, 5.32, 7.474], [4.174, 8.349, 13.15], [4.12, 6.15, 11.68], [3.556, 5.06, 9.449], [6.863, 2.955, 7.537], [2.055, 2.389, 6.862], [5.4, 1.828, 9.703], [1.323, 2.361, 12.353], [10.346, 6.828, 7.72], [1.585, 2.335, 8.42], [8.13, 5.674, 8.815], [1.281, 9.364, 13.336], [8.836, 0.878, 10.323], [6.752, 2.906, 12.093], [6.619, 6.899, 5.911], [0.2, 9.163, 14.539], [10.195, 0.895, 9.419], [3.358, 0.408, 12.91], [3.594, 10.123, 8.334], [2.75, 7.057, 6.074], [7.684, 5.472, 11.48], [5.901, 6.647, 9.82], [8.015, 9.998, 10.322], [6.418, 1.572, 5.334], [9.166, 7.465, 5.48], [9.288, 1.512, 11.763], [3.431, 10.082, 6.728], [10.021, 4.987, 5.969], [7.791, 7.989, 6.194], [2.642, 0.963, 6.364], [6.151, 4.342, 5.36], [6.517, 0.387, 7.678], [4.322, 6.717, 13.185], [10.08, 9.373, 11.551], [3.528, 9.344, 9.852], [5.588, 2.92, 10.953], [9.66, 3.036, 7.889], [7.008, 5.472, 10.017], [9.029, 7.041, 8.641], [10.364, 6.546, 6.11], [6.956, 3.012, 5.903], [6.589, 1.735, 8.564], [8.534, 3.008, 5.507], [9.867, 3.431, 6.314], [8.924, 6.074, 13.939], [4.567, 9.84, 12.672], [7.341, 9.453, 5.641], [6.076, 7.44, 22.66], [8.468, 9.189, 20.652], [3.268, 0.44, 22.607], [3.775, 2.228, 18.379], [5.747, 2.19, 20.849], [9.885, 0.436, 21.138], [6.075, 0.44, 22.66], [3.219, 9.191, 20.65], [7.75, 4.326, 13.087], [4.641, 3.986, 19.033], [4.586, 5.693, 16.881], [0.573, 4.377, 17.283], [7.64, 7.598, 13.965], [7.22, 9.189, 22.237], [9.615, 7.405, 19.056], [8.791, 2.15, 18.16], [4.634, 7.44, 21.133], [10.457, 2.384, 16.91], [3.39, 5.536, 18.487], [9.155, 8.967, 14.199], [7.054, 5.935, 16.758], [5.747, 5.689, 20.848], [3.218, 2.191, 20.651], [0.826, 0.437, 22.663], [3.218, 5.693, 20.651], [9.324, 0.418, 18.986], [8.516, 3.941, 22.612], [8.269, 5.687, 18.441], [1.972, 5.687, 22.238], [6.075, 3.941, 22.662], [0.496, 9.188, 20.85], [2.965, 6.103, 13.918], [7.221, 5.689, 22.238], [1.971, 2.188, 22.238], [9.787, 3.976, 18.916], [7.22, 2.189, 22.238], [0.826, 3.938, 22.666], [3.267, 3.94, 22.606], [4.245, 7.485, 18.837], [1.508, 8.88, 18.132], [8.468, 2.191, 20.654], [3.327, 9.382, 18.385], [0.685, 7.706, 15.238], [3.268, 7.44, 22.609], [9.884, 7.438, 21.138], [4.635, 3.941, 21.134], [9.218, 8.836, 16.936], [6.511, 9.666, 17.849], [6.649, 8.445, 15.567], [5.767, 7.485, 17.195], [0.496, 5.688, 20.851], [5.043, 2.279, 16.82], [2.364, 3.671, 17.94], [7.409, 3.742, 18.031], [0.495, 2.188, 20.853], [6.066, 4.132, 16.543], [0.565, 10.414, 15.514], [4.353, 9.134, 16.655], [0.828, 7.438, 22.663], [1.972, 9.186, 22.237], [9.884, 3.937, 21.139], [7.684, 1.241, 16.689], [8.517, 7.44, 22.613], [8.517, 0.438, 22.611], [1.617, 6.099, 17.822], [8.286, 9.125, 18.592], [4.635, 0.441, 21.135], [0.25, 7.652, 17.304], [5.746, 9.191, 20.847], [4.439, 0.454, 19.07], [8.468, 5.692, 20.653], [2.509, 0.848, 17.444], [2.966, 2.107, 13.018], [0.79, 5.925, 13.752], [6.864, 3.81, 14.84], [6.041, 4.169, 10.0], [7.059, 7.363, 18.76], [9.666, 5.821, 17.022], [6.076, 0.062, 15.967], [0.987, 7.186, 12.053], [1.397, 1.365, 16.097], [5.834, 6.403, 13.741], [2.459, 2.15, 14.869], [5.685, 10.398, 13.772], [0.889, 4.642, 15.286]]}, "structure_after_r2SCAN": {"cell_angstrom": [10.5, 10.5, 28.0], "elements": "Si Si O O Si O Si O O O O O Si O O O Si O O O O Si O O Si O O O O O Si O O O O O O Si O O Si O O O Si O O O O O O Si O Si O O O Si O Si Si O Si Si Si Si Si O Si O Si O O O O Hf O Hf O O Hf O O Hf Hf Hf O Hf Hf O Hf O O O O O O O O Hf Hf O O O Hf Hf O Hf O O O O O Hf O O Hf Hf O O O Hf O O O O O Hf O O O Hf Hf O O O O Hf Hf Hf O O O O Ti Pa O O O O Pa O Ti O O O O", "tags": "1110110010101001010011110011100110001110111001110010000001111010000001102221222211111211211112222121222122122211211222111121112111222122112121211111111111111", "positions_angstrom": [[8.742, 8.737, 11.023], [10.435, 2.638, 11.813], [9.312, 7.551, 10.102], [8.092, 8.083, 7.802], [0.108, 2.394, 8.997], [7.668, 8.219, 12.074], [3.524, 4.917, 7.827], [3.116, 3.634, 6.883], [2.165, 9.491, 10.61], [4.098, 6.416, 5.335], [4.266, 2.952, 11.862], [0.769, 2.7, 5.906], [1.156, 8.911, 11.725], [2.774, 8.664, 6.305], [2.64, 6.227, 7.468], [7.868, 1.882, 9.552], [5.498, 5.743, 5.967], [0.067, 3.303, 10.338], [1.29, 6.825, 5.379], [4.812, 10.078, 5.899], [3.679, 7.748, 9.543], [4.355, 6.381, 10.086], [9.915, 3.775, 12.836], [4.76, 9.77, 10.921], [6.309, 0.128, 6.093], [5.06, 5.32, 7.474], [4.264, 8.373, 13.096], [4.237, 6.145, 11.669], [3.571, 5.058, 9.451], [6.863, 2.955, 7.537], [2.055, 2.389, 6.862], [5.405, 1.841, 9.705], [1.404, 2.171, 12.27], [10.346, 6.828, 7.72], [1.585, 2.335, 8.42], [8.13, 5.674, 8.815], [1.371, 9.541, 13.197], [8.84, 0.855, 10.289], [6.832, 2.882, 12.063], [6.619, 6.899, 5.911], [0.346, 9.206, 14.409], [10.184, 0.874, 9.368], [3.556, 0.41, 12.858], [3.594, 10.123, 8.334], [2.75, 7.057, 6.074], [7.734, 5.473, 11.463], [5.932, 6.66, 9.795], [8.034, 9.973, 10.272], [6.418, 1.572, 5.334], [9.166, 7.465, 5.48], [9.315, 1.464, 11.738], [3.431, 10.082, 6.728], [10.021, 4.987, 5.969], [7.791, 7.989, 6.194], [2.642, 0.963, 6.364], [6.151, 4.342, 5.36], [6.517, 0.387, 7.678], [4.446, 6.75, 13.157], [10.155, 9.399, 11.428], [3.6, 9.337, 9.813], [5.645, 2.931, 10.944], [9.66, 3.036, 7.889], [7.027, 5.482, 10.01], [9.029, 7.041, 8.641], [10.364, 6.546, 6.11], [6.956, 3.012, 5.903], [6.589, 1.735, 8.564], [8.534, 3.008, 5.507], [9.867, 3.431, 6.314], [9.126, 6.048, 13.812], [4.745, 9.824, 12.585], [7.341, 9.453, 5.641], [6.479, 7.514, 22.44], [8.872, 9.263, 20.433], [3.672, 0.514, 22.387], [4.075, 2.288, 18.197], [6.15, 2.264, 20.629], [10.288, 0.51, 20.918], [6.479, 0.514, 22.44], [3.622, 9.265, 20.43], [7.941, 4.262, 12.993], [5.009, 4.05, 18.787], [4.91, 5.77, 16.708], [0.908, 4.423, 17.071], [7.813, 7.554, 13.879], [7.623, 9.263, 22.017], [10.001, 7.484, 18.848], [9.116, 2.224, 18.026], [5.037, 7.514, 20.913], [10.744, 2.436, 16.751], [3.712, 5.61, 18.284], [9.319, 8.96, 14.046], [7.378, 6.005, 16.586], [6.15, 5.763, 20.628], [3.621, 2.265, 20.431], [1.23, 0.511, 22.443], [3.621, 5.767, 20.431], [9.711, 0.477, 18.778], [8.92, 4.015, 22.392], [8.624, 5.753, 18.25], [2.375, 5.761, 22.018], [6.479, 4.015, 22.442], [0.9, 9.262, 20.63], [3.099, 6.127, 13.885], [7.624, 5.763, 22.018], [2.375, 2.262, 22.018], [10.148, 4.046, 18.726], [7.624, 2.263, 22.018], [1.229, 4.012, 22.446], [3.67, 4.014, 22.386], [4.601, 7.564, 18.641], [1.87, 8.905, 17.924], [8.871, 2.265, 20.434], [3.662, 9.467, 18.215], [0.913, 7.742, 15.011], [3.671, 7.514, 22.389], [10.287, 7.512, 20.918], [5.038, 4.015, 20.914], [9.538, 8.846, 16.722], [6.848, 9.669, 17.661], [6.926, 8.54, 15.429], [6.124, 7.566, 17.05], [0.899, 5.762, 20.631], [5.328, 2.301, 16.621], [2.668, 3.749, 17.835], [7.743, 3.825, 17.897], [0.899, 2.262, 20.633], [6.339, 4.2, 16.468], [0.744, 10.404, 15.446], [4.678, 9.284, 16.489], [1.231, 7.512, 22.443], [2.376, 9.26, 22.017], [10.287, 4.011, 20.919], [7.968, 1.307, 16.601], [8.92, 7.514, 22.393], [8.92, 0.512, 22.391], [1.975, 6.151, 17.526], [8.654, 9.197, 18.379], [5.039, 0.515, 20.915], [0.604, 7.695, 17.092], [6.15, 9.265, 20.627], [4.822, 0.54, 18.856], [8.871, 5.766, 20.433], [2.76, 0.896, 17.37], [3.068, 2.073, 12.945], [0.951, 5.924, 13.605], [7.115, 3.838, 14.771], [6.069, 4.18, 9.996], [7.439, 7.424, 18.596], [10.008, 5.87, 16.829], [6.357, 0.153, 15.83], [1.14, 7.272, 12.005], [1.616, 1.34, 16.014], [5.952, 6.478, 13.735], [2.648, 2.167, 14.798], [5.903, 10.382, 13.634], [1.119, 4.598, 15.072]]}, "run_times": ["melt and quench of 2 cells with the learned potential PET-MAD, 64 runs (157 atoms): 2,881 to 5,072 s each on 4 vCPUs (AMD EPYC, Intel Xeon).", "r²SCAN relaxation, 128 runs (157 atoms): 194 to 1,286 s each on 16 vCPUs (AMD EPYC, Intel Xeon).", "HSE06 single point, 4 runs (157 atoms): 409 to 692 s each on 16 vCPUs (AMD EPYC)."]}